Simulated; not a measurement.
{"formula": "La4As3", "space_group": "R-3m", "property": "relaxed structure and formation energy", "method": {"name": "r²SCAN+rVV10", "program": "dft", "known_error": "On layered crystals in our tests, it missed measured formation enthalpies by 0.08 eV per atom and volumes by 1.9% on average. Its competing phases and elements may have used any of our builds. Put on one zero, their energies agreed within 0.13 meV per atom in nine of ten, but about one magnetic run in fifty ended in another state."}, "notes": ["The hull is built from a list of measured and predicted phases of these elements, in the same method. Most of those were relaxed by a learned potential and then loosely by DFT, which in a few left the potential's cell as it was.", "The states at the Fermi level are averaged over about 0.1 eV.", "A label such as La1 counts that element's sites, in the structure's order.", "The formation energy is relative to double hcp La and grey As."], "caution": "Some of these results are doubtful; see the notes after them.", "values": {"formation_energy_eV_per_atom": -1.516, "energy_above_hull_meV_per_atom": 56, "cohesive_energy_eV_per_atom": 5.24, "band_gap_eV": 0.0, "states_at_fermi_level_per_eV_per_atom": 0.44, "unenhanced_sommerfeld_coefficient_mJ_per_K2_per_mol_of_atoms": 1.04, "density_g_per_cm3": 5.73, "volume_Å3_per_atom": 32.31, "magnetic_order": "antiferromagnetic", "kind_of_order_is_decided_in_this_method": true, "net_moment_μB_per_formula_unit": 0.0, "dimensions_of_bonding": 2, "is_polar": false, "nearest_neighbours_Å": {"La–As": 2.98}, "neighbours": {"La1": "3 As at 2.98 Å [LaAs₃, with angles of 93°]", "La2": "6 As (3 at 3.05 and 3 at 3.13 Å) [LaAs₆ octahedron]", "As1": "6 La at 3.05 Å", "As2": "6 La (3 at 2.98 and 3 at 3.13 Å)"}, "lowest_mixture_of_other_formulas": [{"formula": "LaAs", "space_group": "Fm-3m", "share_of_atoms": 0.857, "formation_energy_eV_per_atom": -1.834, "structure_is_from": "the Materials Project"}, {"formula": "La", "share_of_atoms": 0.143}], "energy_above_that_mixture_meV_per_atom": 56}, "measured": ["Measured on La4As3 (anti-Th3P4 type, I-43d): band gap 0 eV (a metal, no gap)."], "structure": {"cell": {"a": 4.336, "c": 41.684}, "sites": [["La", "6c", 0, 0, 0.1255], ["La", "6c", 0, 0, 0.375], ["As", "3a", 0, 0, 0], ["As", "6c", 0, 0, 0.2467]], "relaxed_in": "r²SCAN+rVV10", "before_relaxation": {"source": "a guess, made by putting other elements into a known structure and scaling its cell", "space_group": "R-3m", "cell": {"a": 4.427, "c": 41.733}, "sites": [["La", "6c", 0, 0, 0.1269], ["La", "6c", 0, 0, 0.3755], ["As", "3a", 0, 0, 0], ["As", "6c", 0, 0, 0.2461]]}}, "notes_on_the_results": {"notes": ["DFT reaches this structure both by itself and after a learned potential has taken the relaxation's first steps. No distortion of lower symmetry was looked for, except any that an order of spins or orbitals brings, so the crystal may be unstable against one.", "Through its 3 As, La1 shares edges with 3 La, and corners with 9 La (La–As–La 93 to 176°). Through its 6 As, La2 shares edges with 12 La, and corners with 6 La (La–As–La 176 to 180°).", "The strongest bonds, judged by their lengths, form layers, and the shortest contact between those is La–La at 4.25 Å.", "Another structure of this formula, one from the Materials Project in space group I-43d, lies 35 meV per atom below the crystal. That structure has a formation energy of −1.551 eV per atom and 27.6 Å³ per atom, and is listed with 14 atoms in its primitive cell. On its own mesh of k-points, that structure's gap is zero in r²SCAN+rVV10. The Materials Project or the COD lists a sample in that space group.", "Only some starts reach its moments, and DFT often gives such a metal moments that the real one lacks, so this one's may not be real.", "In its magnetic order, a distortion strains the crystal by up to 0.3% and shifts atoms by up to 0.01 Å, which is averaged out in the structure that is given."]}, "run_times": {"relaxation_and_ground_state": ["The learned potential PET-MAD, first guess at the structure, which DFT may not use (7 atoms): 15 s on 4 vCPUs (AMD EPYC).", "r²SCAN+rVV10 single point, 9 runs (7 atoms): from 6 s (128 k-points, light settings) to 40 s (512 k-points) on 4 vCPUs, summing to 2.5 min.", "r²SCAN+rVV10 single point, 4 runs (14 atoms, spin-polarised): from 6 s (64 k-points, light settings) to 74 s (256 k-points) on 16 vCPUs (AMD EPYC), summing to 1.7 min.", "r²SCAN+rVV10 relaxation, 4 runs: from 9 s (7 atoms, 196 k-points, 6 steps) to 29 s (14 atoms, 100 k-points, spin-polarised, 6 steps) on 16 vCPUs (AMD EPYC), summing to 59 s.", "r²SCAN+rVV10 single point with band energies (14 atoms, 256 k-points, bands at 146 k-points, spin-polarised): 86 s on 16 vCPUs (AMD EPYC).", "Together these used 77 vCPU-minutes."]}}